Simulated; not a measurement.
{"formula": "BaSn5Te7", "space_group": "Cmcm", "property": "Bader charges", "method": {"name": "r²SCAN+rVV10, with Bader's analysis of the density", "program": "our DFT code", "known_error": "In our tests on over 100 crystals, our DFT code's and VASP's mean charges of an element differed by 0.01 e in the median, and by about 0.3 e at most, in perchlorates, where our DFT code's match a calculation with all the electrons."}, "notes": ["Sites are numbered by element in the order of the structure's list, and are given only where an element's atoms differ by 0.05 e or more.", "A Bader charge is not an oxidation state: in a salt it's usually smaller, and in an alloy it also counts how the atoms share the space.", "Our own script averages the atoms' charges, and gives any maximum of the density on a bond between two like atoms of a non-metal or metalloid to those atoms.", "Electrons between the atoms, as in an electride, count as an atom's unless the density has a maximum there.", "The values leave out spin–orbit coupling."], "values": {"mean_charges_e": {"Ba": 1.39, "Sn": 0.73, "Te": -0.72}, "charges_of_unlike_sites_e": {"Te1": -0.88, "Te2": -0.67, "Te3": -0.79, "Te4": -0.61}, "mean_basin_volumes_Å3": {"Ba": 29.0, "Sn": 24.7, "Te": 39.9}}, "structure": {"cell": {"a": 4.479, "b": 14.471, "c": 26.657}, "sites": [["Ba", "4c", 0, 0.202, 0.25], ["Sn", "4a", 0, 0, 0], ["Sn", "8f", 0, 0.2753, 0.5718], ["Sn", "8f", 0, 0.4555, 0.1463], ["Te", "4c", 0, 0.5239, 0.25], ["Te", "8f", 0, 0.0993, 0.108], ["Te", "8f", 0, 0.1798, 0.6702], ["Te", "8f", 0, 0.3651, 0.0364]], "relaxed_in": "r²SCAN+rVV10", "starting_structure": "a calculated one from the Alexandria database"}, "ground_state": {"method": "r²SCAN+rVV10", "program": "our DFT code", "energy_above_hull_meV_per_atom": 26, "magnetic_order": "none"}, "run_times": {"this_property": ["Our DFT code, r²SCAN+rVV10 single point with Bader charges (26 atoms, 108 k-points): 2.6 min on 16 vCPUs (Intel Xeon)."]}}